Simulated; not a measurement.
{"formula": "YCu2In", "space_group": "Fm-3m", "property": "relaxed structure and formation energy", "method": {"name": "r²SCAN", "program": "dft", "known_error": "On alloys and other crystals with few anions or none in our tests, it missed measured formation enthalpies by 0.05 eV per atom and volumes by 1.5% on average."}, "notes": ["A learned potential took the relaxation's first steps, and DFT finished it. No distortion of lower symmetry was looked for, except any that an order of spins or orbitals brings, so the crystal may be unstable against one.", "The hull is built from a list of measured and predicted phases of these elements, in the same method. Most of those were relaxed by a learned potential and then loosely by DFT, which in a few left the potential's cell as it was.", "In our tests the cohesive energies of 22 transition metals missed by 0.4 eV per atom on average, and a compound carries its elements' errors in proportion.", "The states at the Fermi level are averaged over about 0.1 eV.", "The formation energy is relative to hcp Y (ferromagnetic in r²SCAN, unlike the real metal; the moments lower it by about 40 meV per atom), fcc Cu and tetragonal In.", "Our list of phases has no other structure of this formula, so none was compared."], "values": {"formation_energy_eV_per_atom": -0.36, "energy_above_hull_meV_per_atom": 42, "cohesive_energy_eV_per_atom": 3.94, "band_gap_eV": 0.0, "states_at_fermi_level_per_eV_per_atom": 0.33, "unenhanced_sommerfeld_coefficient_mJ_per_K2_per_mol_of_atoms": 0.78, "density_g_per_cm3": 7.66, "volume_Å3_per_atom": 17.94, "magnetic_order": "none", "dimensions_of_bonding": 3, "is_polar": false, "nearest_neighbours_Å": {"Cu–In": 2.86, "Y–Cu": 2.86}, "neighbours": {"Y": "8 Cu at 2.86 Å and 6 In at 3.30 Å", "Cu": "4 Y at 2.86 Å, 4 In at 2.86 Å and 6 Cu at 3.30 Å", "In": "8 Cu at 2.86 Å and 6 Y at 3.30 Å"}, "lowest_mixture_of_other_formulas": [{"formula": "YCu4In", "space_group": "F-43m", "share_of_atoms": 0.5, "formation_energy_eV_per_atom": -0.304, "structure_is_from": "the Materials Project"}, {"formula": "YCuIn", "space_group": "P-62m", "share_of_atoms": 0.5, "formation_energy_eV_per_atom": -0.5, "structure_is_from": "the Materials Project"}], "energy_above_that_mixture_meV_per_atom": 42}, "measured": ["Measured at an unlisted temperature: a = 6.601 Å (Dopovidi Akademii Nauk Ukrains'koi RSR, Seriya B: Geologichni, Khimichni ta Biologichni Nauki, page 34, 1984; COD 1524632). The relaxed volume is 0.2% smaller.", "Measured: volume 17.98 Å³/atom (diffraction)."], "structure": {"cell": {"a": 6.596}, "sites": [["Y", "4a", 0, 0, 0], ["Cu", "8c", 0.25, 0.25, 0.25], ["In", "4b", 0.5, 0.5, 0.5]], "relaxed_in": "r²SCAN", "before_relaxation": {"source": "a measured one from the Crystallography Open Database", "space_group": "Fm-3m", "cell": {"a": 6.601}, "sites": [["Y", "4a", 0, 0, 0], ["Cu", "8c", 0.25, 0.25, 0.25], ["In", "4b", 0.5, 0.5, 0.5]]}}, "notes_on_the_results": {"notes": ["The relaxed crystal is itself among the listed phases, one from the Materials Project, and the Materials Project or the COD lists a sample in its space group.", "No lower state came from starting with parallel spins."]}, "run_times": {"relaxation_and_ground_state": ["r²SCAN single point, 4 runs (4 atoms): from 2 s (432 k-points, light settings) to 9 s (432 k-points, spin-polarised, light settings) on 4 vCPUs, summing to 23 s.", "r²SCAN relaxation, 2 runs (4 atoms, 4 steps): 13 s (8×8×8 k-mesh) and 33 s (14×14×14 k-mesh) on 4 vCPUs (Intel Xeon).", "r²SCAN single point with band energies (4 atoms, 9×9×9 k-mesh, bands at 108 k-points): 5 s on 4 vCPUs (AMD EPYC).", "Together these used 4.9 vCPU-minutes."]}}